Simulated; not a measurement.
{"formula": "Ga3AlN4", "space_group": "Cm", "property": "point defect", "of": {"defect": "N on Al's site"}, "method": {"name": "DD-RSH-CAM supercell at one k-point, with the atoms held where r²SCAN left them after a search in PBEsol, and corrected for its size", "program": "VASP 6.6.1, with our DFT code for the band gap and the permittivities, and pydefect 0.10.1 for the correction", "known_error": "This sort of defect wasn't checked systematically, but donors' levels deeper than 0.1 eV were 0.4 eV from measured ones on average, and anion vacancies' 0.2 eV."}, "notes": ["Charges from +2 to −2 were calculated, in a supercell of 72 atoms whose images lie 9.5 Å apart. There, at one mean-value k-point, away from Γ, VASP relaxed 17 defect structures with PBEsol, and then, with r²SCAN, the best at each charge that the defect held. A relaxation stops, often at its first step in the second functional, once it is predicted to gain under 4 meV more in the first or 8 meV in the second, and that gain is counted. One that runs out of steps may have up to 50 meV left. The size correction (after Kumagai and Oba) uses a static permittivity of 9.0 to 10.1 by axis.", "Only the nearest neighbours are listed, so longer bonds may be left out.", "The remaining notes are on the crystal's structure and ground state.", "The gap in r²SCAN is typically 20 to 30% too narrow, by our tests."], "caution": "Some of these results are doubtful; see the notes after them.", "values": {"host_band_gap_eV": 4.26, "stable_charges": [2, 1, 0, -1, -2], "transition_levels": [{"charges": "+2/+1", "above_valence_band_eV": 1.02, "below_conduction_band_eV": 3.24}, {"charges": "+1/0", "above_valence_band_eV": 2.42, "below_conduction_band_eV": 1.85}, {"charges": "0/-1", "above_valence_band_eV": 2.6, "below_conduction_band_eV": 1.66}, {"charges": "-1/-2", "above_valence_band_eV": 4.21, "below_conduction_band_eV": 0.06}]}, "structure": {"cell": {"a": 11.647, "b": 3.164, "c": 5.477, "beta": 118.05}, "sites": [["Ga", "2a", 0, 0, 0], ["Ga", "2a", 0.2487, 0, 0.5817], ["Ga", "2a", 0.498, 0, 0.4964], ["Al", "2a", 0.7482, 0, 0.0808], ["N", "2a", 0.1908, 0, 0.1837], ["N", "2a", 0.4379, 0, 0.7712], ["N", "2a", 0.6879, 0, 0.6937], ["N", "2a", 0.9332, 0, 0.2651]], "relaxed_in": "r²SCAN", "starting_structure": "an ordered model of a disordered alloy, made by putting other elements into a structure from the Materials Project or the Crystallography Open Database and relaxing it with the learned potential PET-OMat"}, "ground_state": {"method": "r²SCAN", "program": "our DFT code", "energy_above_hull_meV_per_atom": 4, "magnetic_order": "none"}, "notes_on_the_results": {"notes": ["VASP then ran DD-RSH-CAM on five of the defect's structures and on the perfect cell, with the atoms held. Those are the states that were stable in r²SCAN or might become so, and the hybrid hasn't tested any other charge. The valence-band top is the perfect cell's highest level, moved by r²SCAN's step from its k-point to the true top, and the gap of 4.3 eV is DD-RSH-CAM's by our DFT code. DD-RSH-CAM's share of exact exchange falls from 100% at short range to 20% at long range, which is the inverse of the crystal's electronic permittivity, and is half way between at 0.3 Å.", "As the Fermi level rises through the gap, the defect's charge goes from +2 to +1, then 0, then −1, then −2. (+2/+1) lies 1.02 eV above the valence-band top and 3.24 eV below the conduction-band bottom. (+1/0) lies 2.42 eV above the valence-band top and 1.85 eV below the conduction-band bottom. (0/−1) lies 2.60 eV above the valence-band top and 1.66 eV below the conduction-band bottom. (−1/−2) lies 4.21 eV above the valence-band top and 0.06 eV below the conduction-band bottom.", "Counting from the valence-band top, the study from r²SCAN's energies, in HSE06's gap of 3.7 eV, has (+2/+1) at 0.52 eV; (+1/0) at 2.01 eV; (0/−1) at 2.24 eV; (−1/−2) at 3.56 eV. That puts (+2/+1) 3.21 eV, (+1/0) 1.72 eV, (0/−1) 1.49 eV and (−1/−2) 0.17 eV below HSE06's conduction-band bottom.", "At a charge of +2, it has 4 N at 1.55 to 1.59 Å, where Al had 4 N at 1.90 Å. At a charge of +1, with one unpaired electron and 76% of the atoms' spin on two N, it has 3 N at 1.49 Å, where Al had 4 N at 1.90 Å, and lies 0.4 Å off the site. At a charge of 0, it has 3 N at 1.54 Å, where Al had 4 N at 1.90 Å, and lies 0.3 Å off the site. At a charge of −1, with one unpaired electron and 76% of the atoms' spin on one N, it has 2 N at 1.47 to 1.51 Å, where Al had 4 N at 1.90 Å, and lies 0.5 Å off the site, and one N atom has moved 0.8 Å away from the defect's site. At a charge of −2, it has 2 N at 1.57 Å, where Al had 4 N at 1.90 Å, and lies 1.0 Å off the site, and one N atom has moved 0.8 Å away from the defect's site.", "At a charge of −1, DD-RSH-CAM leaves a force of 0.7 eV/Å, net of any in the perfect cell, on an atom, so that state might gain up to some tenths of an eV by relaxing.", "That near the conduction-band bottom, and at so high a charge, (−1/−2) may not lie in the gap at all, given the error of the correction for the cell's size.", "The charge 0 is stable by only 0.09 eV, which is within this method's error, so it may not be stable at all.", "Another form of this crystal is 1 meV per atom lower, so this one may be unstable to a distortion that this supercell can't hold."]}, "run_times": {"this_property": ["Our DFT code, r²SCAN DFPT permittivity and Born charges with their ground state (8 atoms, 200 k-points, further k-points of its own for the field's response): 10 s on 16 vCPUs (AMD EPYC).", "Our DFT code, RPA@r²SCAN dielectric matrix at one q-point with its ground state (8 atoms, 6 k-points, 799 empty bands, 150 eV screening cutoff): 14 s on 4 vCPUs (AMD EPYC).", "Our DFT code, DD-RSH-CAM single point (8 atoms, 135 k-points): 35 s on 16 vCPUs (AMD EPYC).", "Our DFT code, r²SCAN single point (8 atoms, 120 k-points): 7 s on 4 vCPUs (AMD EPYC).", "Our DFT code, HSE06 single point (8 atoms, 135 k-points): 28 s on 16 vCPUs (AMD EPYC).", "Our DFT code, r²SCAN single point with band energies (8 atoms, 243 k-points, bands at 4 k-points): 7 s on 4 vCPUs (AMD EPYC).", "Our DFT code, r²SCAN DFPT Γ-point phonons, permittivity and Born charges with their ground state (8 atoms, 200 k-points, further k-points of its own for the field's response): 19 s on 16 vCPUs (AMD EPYC).", "pydefect, finite-size charge corrections, 20 runs: 2 to 3 s each on 4 vCPUs, summing to 43 s.", "Its runs, timed or not, include those on the perfect crystal, and the semilocal search for the defect's structures."]}}